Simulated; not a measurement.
{"formula": "La2YMg3", "space_group": "P4/mmm", "property": "orbital make-up of the electronic states", "method": {"name": "r²SCAN, with Löwdin's projections of the states", "program": "our DFT code", "known_error": "In our tests on 61 crystals, our DFT code and VASP agreed within 0.05 eV on a centre and 1 point on a share nine times in ten, but another choice of orbitals often changes a share by 10 to 60% of itself, and typically moves a centre by 0.1 eV, or by 0.3 for an early metal's d and 0.7 for a metal's p."}, "notes": ["Our DFT code projects the states on free atoms' orbitals, made orthogonal by Löwdin's method, and our own script averages over energy, so counts and shares are approximate.", "A shell's centre is the mean energy of the middle 80% of its filled states, over all its element's atoms, and its marks are the means around their 10% and 90% points. Its count includes its share of the bonds, so a formally empty shell has one too.", "Energies are from the Fermi level, and states are counted down to −12 eV, or −17 for La 5d and Y 4d. A shell may have gaps between its marks, so its centre is a mean and needn't be a level. Weight in a distant band can pull a mark far out, and the centre too.", "Densities of states are of both spins, and are converged to about 5%, except beside narrow peaks and in dips. Those at the Fermi level are averaged over about 0.1 eV, so beside a steep edge they take in its tail.", "The rest of the states lies in shells that aren't named, such as most elements' outer s, or in no orbital, as between the atoms. Most metals' empty p shells aren't projected on, so their neighbours' counts and shares take in part of that weight.", "The d shells of La and Y are wide enough to take in part of the neighbours' states, so their weight in the filled states and at the Fermi level can be too high.", "The f shell of La is empty in the free atom, so its count is mixed in from other states, and its weight in the filled states and at the Fermi level depends much on the projection."], "structure": {"cell": {"a": 3.904, "c": 11.855}, "sites": [["La", "2g", 0, 0, 0.3277], ["Y", "1a", 0, 0, 0], ["Mg", "1d", 0.5, 0.5, 0.5], ["Mg", "2h", 0.5, 0.5, 0.1531]], "relaxed_in": "r²SCAN", "starting_structure": "a calculated one from the Alexandria database"}, "values": {"filled_shells": {"La 5d": {"electrons_per_atom": 2.8, "centre_eV": -1.11, "lower_mark_eV": -2.8, "upper_mark_eV": -0.2}, "La 4f": {"electrons_per_atom": 0.1, "centre_eV": -0.63, "lower_mark_eV": -1.8, "upper_mark_eV": -0.1}, "Y 4d": {"electrons_per_atom": 2.4, "centre_eV": -1.07, "lower_mark_eV": -2.7, "upper_mark_eV": -0.2}}, "states_at_the_fermi_level_per_eV_per_atom": 1.09, "mean_states_per_eV_per_atom_in_ranges_from_the_fermi_level": {"−1.5 to 0 eV": 0.91, "−0.3 to 0 eV": 1.0, "0 to 0.3 eV": 1.16, "0 to 1.5 eV": 0.99}, "shares_at_the_fermi_level_percent": {"La 5d": 51, "Y 4d": 23, "La 4f": 5, "the rest": 22}, "states_at_the_fermi_level_per_eV_per_atom_of_its_element": {"La 5d": 1.66, "La 4f": 0.15, "Y 4d": 1.53}}, "ground_state": {"method": "r²SCAN", "program": "our DFT code", "energy_above_hull_meV_per_atom": 8, "magnetic_order": "none"}, "notes_on_the_results": {"notes": ["Within 1.5 eV of the Fermi level the density of states, per eV and atom and averaged over about 0.1 eV, is highest (1.63) at the upper end of that range. Within 1.5 eV of the Fermi level it is lowest (0.29) at +0.65 eV."]}, "run_times": {"this_property": ["Our DFT code, r²SCAN single point with density of states (6 atoms, 243 k-points, 1,734-point k-mesh for the density of states): 25 s on 4 vCPUs (AMD EPYC)."]}}